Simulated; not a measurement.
{"formula": "Mg2FeTa2O8", "space_group": "C2/c", "property": "effective masses", "method": {"name": "r²SCAN+U without spin–orbit coupling or phonons, as the bare bands' conductivity masses, averaged over each edge's carriers at 300 K", "program": "The DFT code and BoltzTraP2 26.3.1"}, "notes": ["A carrier's mass is the harmonic mean over directions.", "The distance to the next band is the least at one k-point, among the states within 0.1 eV of the edge.", "A density-of-states mass is that of one band with both spins which would hold as many carriers.", "Spin–orbit coupling on its heavy atoms can change the masses markedly.", "The moments are held in their order, which a real crystal may have lost at 300 K. Another order, even of nearly the same energy, can halve or double a heavy mass.", "Values are capped at 50 mₑ. A heavier mass is only rough, and the interpolation's noise can make it far too light.", "These masses can depend strongly on the U, and with the same U two codes differed by a quarter in one of our tests. Real carriers in such a crystal may hop as small polarons, which are left out.", "Coordinates of k are in the reciprocal axes of the conventional cell.", "The remaining notes are on the crystal's structure and ground state.", "In our tests on oxides, the gap in r²SCAN with a U missed measured ones by 0.5 eV on average, and was about as often too wide as too narrow.", "r²SCAN+U can choose the wrong magnetic order, or give one to a crystal that really has none."], "caution": "Some of these results are doubtful; see the notes after them.", "structure": {"cell": {"a": 19.076, "b": 5.981, "c": 5.134, "beta": 89.41}, "sites": [["Mg", "8f", 0.2284, 0.1411, 0.2539], ["Fe", "4e", 0, 0.1509, 0.25], ["Ta", "8f", 0.1169, 0.3348, 0.7603], ["O", "8f", 0.0599, 0.1277, 0.9188], ["O", "8f", 0.0726, 0.3923, 0.427], ["O", "8f", 0.1874, 0.3967, 0.0471], ["O", "8f", 0.1914, 0.146, 0.6198]], "relaxed_in": "r²SCAN+U (U = 2.5 eV on Fe)", "starting_structure": "a calculated one from the Materials Project"}, "values": {"electron_mass_mₑ": 2.8, "electron_masses_by_direction_mₑ": {"at 31° from c": 1.8, "at 16° from [10−1]": 2.8, "along b": 5.8}, "electron_density_of_states_mass_mₑ": 3.3, "effective_density_of_conduction_states_at_300_K_per_cm3": 1.5e+20, "conduction_bottom_at": "near k = (0.34, 0.03, 0.44)", "distance_to_the_next_conduction_band_of_its_spin_eV": 0.0, "distance_to_the_conduction_bottom_of_the_other_spin_eV": 0.27, "hole_mass_mₑ": "over 50", "hole_masses_by_direction_mₑ": {"along c": 35, "along b": 50, "along a": "over 50"}, "hole_density_of_states_mass_mₑ": 15, "effective_density_of_valence_states_at_300_K_per_cm3": 1.5e+21, "valence_top_at": "zone-boundary point k = (0.5, 0.5, 0)", "distance_to_the_next_valence_band_of_its_spin_eV": 0.0, "distance_to_the_valence_top_of_the_other_spin_eV": 1.21}, "ground_state": {"method": "r²SCAN+U", "program": "dft", "energy_above_hull_meV_per_atom": 12, "magnetic_order": "ferromagnetic", "kind_of_order_is_decided_in_this_method": false}, "notes_on_the_results": {"notes": ["Holes, whose edge lies at the zone-boundary point k = (0.5, 0.5, 0): 34.7 mₑ along c, 49.9 along b and 430 along a, with a harmonic mean of 59. Their density-of-states mass, that of one band with both spins which would hold as many carriers as all their valleys do, is 15.4 mₑ. At the edge's own wavevector, the next band of its spin lies 0.05 eV lower. Among the states within 0.1 eV of the edge, that vertical distance falls to zero. The other spin's edge lies about 1.21 eV lower.", "HSE06 puts the valence top at Γ, so the holes' masses may differ from these.", "The remaining notes are on the crystal's structure and ground state.", "The lowest calculated mixture of competing phases rests on the fitted energy of Fe, with which that metal's compounds are usually off by 0.1 eV for each of its atoms, and seldom by over 0.3. Alloys and other metal-rich compounds of Fe are left out in r²SCAN+U, and one of them might lower the mixture.", "The magnetic order is undecided, since the lowest states are too close to rank with confidence.", "The gap depends on the order: in r²SCAN+U and on the same k-points, another state, with opposed spins and no net moment, has a gap that is 0.09 eV wider."], "on_the_method": {"known_error": "We have no test on magnets or on bands as narrow as its holes', whose masses depend strongly on the functional and the U, and whose real carriers often hop as small polarons."}}, "run_times": {"this_property": ["r²SCAN+U single point with band energies, 7 runs (26 atoms, 160 k-points, spin-polarised): from 28 s (bands at 2 k-points) to 92 s (bands at 285 k-points) on 16 vCPUs (AMD EPYC), summing to 7.3 min.", "BoltzTraP2, band interpolation and Boltzmann transport (26 atoms, 12 bands, 562 irreducible k-points): 33 s on 4 vCPUs (AMD EPYC).", "Together these used 2.0 vCPU-hours."]}}